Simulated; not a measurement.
{"formula": "CsAgMgS2", "space_group": "Cmme", "property": "relaxed structure and formation energy", "method": {"name": "r²SCAN+rVV10", "program": "dft"}, "notes": ["A learned potential took the relaxation's first steps, and DFT finished it. No distortion of lower symmetry was looked for, except any that an order of spins or orbitals brings, so the crystal may be unstable against one.", "The hull is built from a list of measured and predicted phases of these elements, in the same method. Most of those were relaxed by a learned potential and then loosely by DFT, which in a few left the potential's cell as it was.", "In our tests the cohesive energies of 22 transition metals missed by 0.4 eV per atom on average, and a compound carries its elements' errors in proportion.", "The formation energy is relative to bcc Cs, fcc Ag, hcp Mg and orthorhombic S₈.", "Our list of phases has no other structure of this formula, so none was compared.", "r²SCAN+rVV10 puts Cu's and Ag's filled d levels too high, so such a compound's gap is typically 0.6 to 1.1 eV too narrow, and can close."], "structure": {"cell": {"a": 6.165, "b": 14.066, "c": 6.169}, "sites": [["Cs", "4g", 0, 0.25, 0.2271], ["Ag", "4c", 0, 0, 0], ["Mg", "4b", 0.25, 0, 0.5], ["S", "8m", 0, 0.1048, 0.6997]], "relaxed_in": "r²SCAN+rVV10", "before_relaxation": {"source": "a calculated one, made by putting other elements into a structure from the Materials Project or the Crystallography Open Database and relaxing it with the learned potential PET-OMat", "space_group": "Cmme", "cell": {"a": 6.332, "b": 14.45, "c": 6.263}, "sites": [["Cs", "4g", 0, 0.25, 0.2401], ["Ag", "4c", 0, 0, 0], ["Mg", "4b", 0.25, 0, 0.5], ["S", "8m", 0, 0.1008, 0.6998]]}}, "values": {"formation_energy_eV_per_atom": -1.203, "energy_above_hull_meV_per_atom": 0, "cohesive_energy_eV_per_atom": 3.59, "band_gap_eV": 2.66, "gap_is_direct": false, "least_direct_gap_eV": 2.68, "density_g_per_cm3": 4.09, "volume_Å3_per_atom": 26.74, "magnetic_order": "none", "dimensions_of_bonding": 3, "is_polar": false, "nearest_neighbours_Å": {"Ag–S": 2.37, "Mg–S": 2.46, "Cs–S": 3.56}, "neighbours": {"Cs": "8 S (2 at 3.56, 4 at 3.72 and 2 at 3.84 Å) and 2 Ag at 3.79 Å [CsS₈ cube]", "Ag": "2 S at 2.37 Å (180° apart) and 2 Ag at 3.08 Å", "Mg": "4 S at 2.46 Å [MgS₄ tetrahedron, angles 103 to 120°]", "S": "1 Ag at 2.37 Å, 2 Mg at 2.46 Å and 4 Cs (1 at 3.56, 2 at 3.72 and 1 at 3.84 Å)"}, "shortest_distances_of_other_pairs_Å": {"Mg–Mg": 3.08, "Ag–Mg": 3.45}, "lowest_mixture_of_other_formulas": [{"formula": "Cs2Mg3S4", "space_group": "Ibam", "share_of_atoms": 0.6, "formation_energy_eV_per_atom": -1.639, "structure_is_by_analogy": true}, {"formula": "CsAg3S2", "space_group": "C2/m", "share_of_atoms": 0.4, "formation_energy_eV_per_atom": -0.513, "structure_is_from": "the Materials Project"}], "energy_above_that_mixture_meV_per_atom": -14}, "notes_on_the_results": {"notes": ["Through its 4 S, Mg shares edges with 2 Mg. That count leaves out Cs and Ag.", "The relaxed crystal is itself among the listed phases, one from Alexandria.", "No moments survive from a start with parallel spins.", "The band gap is indirect, from Γ to the zone-boundary point k = (0, 1, 0). The least direct gap lies at the zone-boundary point k = (0, 1, 0). Here k is in the reciprocal axes of the conventional cell."], "on_the_method": {"known_error": "On compounds with a large volume per atom in our tests, it missed measured formation enthalpies by 0.06 eV per atom and volumes by 1.7% on average. Its competing phases and elements may have used any of our builds. Put on one zero, their energies agreed within 0.13 meV per atom in nine of ten, but about one magnetic run in fifty ended in another state."}}, "run_times": {"relaxation_and_ground_state": ["The learned potential PET-MAD, first guess at the structure, which DFT may not use (10 atoms): 6 s on 4 vCPUs (AMD EPYC).", "r²SCAN+rVV10 single point, 2 runs (10 atoms): 17 s (36 k-points, spin-polarised) and 19 s (144 k-points) on 4 vCPUs (Intel Xeon).", "r²SCAN+rVV10 relaxation (10 atoms, 36 k-points, 6 steps): 16 s on 4 vCPUs (Intel Xeon).", "r²SCAN+rVV10 single point with band energies (10 atoms, 36 k-points, bands at 63 k-points): 6 s on 16 vCPUs (Intel Xeon).", "r²SCAN+rVV10 single point with band energies (10 atoms, 36 k-points, bands at 8 k-points): 10 s on 4 vCPUs (Intel Xeon).", "Together these used 6.1 vCPU-minutes."]}}